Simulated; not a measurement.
{"formula": "Tl2Pu2Cl7", "space_group": "Cmmm", "property": "relaxed structure and formation energy", "method": {"name": "r²SCAN+U (U = 1 eV on Pu)", "program": "dft", "known_error": "On 18 oxides and halides of Np and Pu in our tests, each left out of the fit of its elements' energies, it missed measured formation enthalpies by 0.04 eV per atom on average, but, partly against estimated enthalpies, it put some halides 0.05 to 0.27 too low."}, "notes": ["A learned potential took the relaxation's first steps, and DFT finished it. No distortion of lower symmetry was looked for, except any that an order of spins or orbitals brings, so the crystal may be unstable against one.", "The values with spin–orbit coupling rest on a further run, with no atom moved and the spins started along c. All the others leave it out.", "The hull is built from a list of measured and predicted phases of these elements, in the same method. Most of those were relaxed by a learned potential and then loosely by DFT, which in a few left the potential's cell as it was.", "The energies of the metals with a U, and of O₂, F₂ and Cl₂, each have a shift that is fitted to measured formation enthalpies.", "The density takes Pu's mass number as 244.", "A label such as Cl1 counts that element's sites, in the structure's order.", "The formation energy is relative to hcp Tl, Pu's fitted energy and Cl₂'s fitted energy.", "Our list of phases has no other structure of this formula, so none was compared.", "The moments on plutonium are the spins alone, without the orbital moment, which opposes the spin and is usually as large or larger. The real moments on plutonium, and their order, may be quite different, and in many such metals they vanish. With five 5f electrons plutonium's real moment is about 1 μB at most, and with six it is zero, so a larger spin here doesn't mean a larger real moment.", "Plutonium has no stable isotope, so this crystal is radioactive.", "The formation energy isn't corrected for spin–orbit coupling.", "r²SCAN+U can choose the wrong magnetic order, or give one to a crystal that really has none."], "caution": "Some of these results are doubtful; see the notes after them.", "structure": {"cell": {"a": 8.919, "b": 10.549, "c": 7.217}, "sites": [["Tl", "4g", 0.2757, 0, 0], ["Pu", "4j", 0, 0.2228, 0.5], ["Cl", "2c", 0.5, 0, 0.5], ["Cl", "4k", 0, 0, 0.2635], ["Cl", "8m", 0.25, 0.25, 0.2561]], "relaxed_in": "r²SCAN+U (U = 1 eV on Pu)", "before_relaxation": {"source": "a calculated one from the Alexandria database", "space_group": "Cmmm", "cell": {"a": 8.906, "b": 10.502, "c": 7.36}, "sites": [["Tl", "4g", 0.2725, 0, 0], ["Pu", "4j", 0, 0.2234, 0.5], ["Cl", "2c", 0.5, 0, 0.5], ["Cl", "4k", 0, 0, 0.2703], ["Cl", "8m", 0.25, 0.25, 0.2612]]}}, "values": {"formation_energy_eV_per_atom": -1.985, "energy_above_hull_meV_per_atom": 36, "band_gap_eV": 0.0, "states_at_fermi_level_per_eV_per_atom": 0.71, "unenhanced_sommerfeld_coefficient_mJ_per_K2_per_mol_of_atoms": 1.67, "density_g_per_cm3": 5.6, "volume_Å3_per_atom": 30.86, "magnetic_order": "ferromagnetic", "kind_of_order_is_decided_in_this_method": false, "net_moment_μB_per_formula_unit": 11.0, "band_gap_with_spin_orbit_eV": 0.0, "states_at_fermi_level_with_spin_orbit_per_eV_per_atom": 0.81, "dimensions_of_bonding": 3, "is_polar": false, "nearest_neighbours_Å": {"Pu–Cl": 2.86, "Tl–Cl": 3.11}, "neighbours": {"Tl": "6 Cl (2 at 3.11 and 4 at 3.23 Å)", "Pu": "7 Cl (4 at 2.86, 2 at 2.91 and 1 at 2.92 Å)", "Cl1": "2 Pu at 2.92 Å (180° apart)", "Cl2": "2 Pu at 2.91 Å and 2 Tl at 3.11 Å", "Cl3": "2 Pu at 2.86 Å (104° apart) and 2 Tl at 3.23 Å"}, "lowest_mixture_of_other_formulas": [{"formula": "PuCl3", "space_group": "P6_3/m", "share_of_atoms": 0.545, "formation_energy_eV_per_atom": -2.461, "structure_is_from": "the Materials Project"}, {"formula": "Tl2PuCl5", "space_group": "Pnma", "share_of_atoms": 0.364, "formation_energy_eV_per_atom": -1.865, "structure_is_from": "Alexandria"}, {"formula": "Tl", "share_of_atoms": 0.091}], "energy_above_that_mixture_meV_per_atom": 36}, "notes_on_the_results": {"notes": ["The states at the Fermi level are averaged over about 0.1 eV. Its bands overlap so little that this average may be what gives it most of them, so they and the Sommerfeld coefficient are only rough.", "Through its 6 Cl, Tl shares edges with 3 Tl and 4 Pu, and corners with 4 Pu. Through its 7 Cl, Pu shares edges with 4 Tl and 3 Pu, and corners with 4 Tl and 1 Pu.", "The magnetic order is undecided, since the lowest states are too close to rank with confidence.", "Occupations of the f shells' natural orbitals, out of 1 for each spin, with U = 1 eV on Pu: Pu, majority 1.00, 0.99 × 4, 0.51, 0.05 and minority 0.03, 0.01 × 6. These 5f orbitals are found without spin–orbit coupling, which would mix them, so the real states are combinations of them.", "The electrons with a U may settle in several states, and this is the lowest that a search found in this cell.", "Any gap is under 0.05 eV, as the valence and conduction bands touch or nearly do.", "The crystal comes out as a metal with its U, which suits insulators: a U favours moments, and an order of charges or orbitals that would open a gap can be missed."]}, "run_times": {"relaxation_and_ground_state": ["The learned potential PET-OMat, first guess at the structure, which DFT may not use (11 atoms): 7 s on 4 vCPUs (AMD EPYC).", "r²SCAN+U single point, 9 runs (11 atoms, spin-polarised): from 33 s (3×3×3 k-mesh, light settings) to 2.1 min (96 k-points, light settings) on 4 vCPUs (Intel Xeon), summing to 11 min.", "r²SCAN+U single point, 10 runs (22 atoms, spin-polarised, light settings): from 19 s (48 k-points) to 1.7 min (54 k-points) on 16 vCPUs, summing to 6.2 min.", "r²SCAN+U search for the lowest filling of the orbitals, 2 runs (11 atoms, 8 k-points, spin-polarised, light settings): 25 to 28 s each on 4 vCPUs (Intel Xeon).", "r²SCAN+U relaxation, 3 runs (spin-polarised): from 1.8 min (11 atoms, 288 k-points, 2 steps) to 2.1 min (11 atoms, 144 k-points, 7 steps) on 16 vCPUs (Intel Xeon), summing to 5.8 min.", "r²SCAN+U single point with band energies, 2 runs (11 atoms, 288 k-points, spin-polarised): 77 s (bands at 11 k-points) and 92 s (bands at 141 k-points) on 16 vCPUs (Intel Xeon).", "r²SCAN+U single point with density of states (11 atoms, 64 k-points, 512-point k-mesh for the density of states, spin-polarised): 42 s on 16 vCPUs (Intel Xeon).", "r²SCAN+U+SOC single point with density of states (11 atoms, 64 k-points, 512-point k-mesh for the density of states): 6.0 min on 16 vCPUs (Intel Xeon).", "Together these used 6.6 vCPU-hours."]}}